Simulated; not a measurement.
{"formula": "LaAgAsO", "space_group": "P4/nmm", "property": "Bader charges", "method": {"name": "r²SCAN, with Bader's analysis of the density", "program": "our DFT code", "known_error": "In our tests on over 100 crystals, our DFT code's and VASP's mean charges of an element differed by 0.01 e in the median, and by about 0.3 e at most, in perchlorates, where our DFT code's match a calculation with all the electrons."}, "notes": ["A Bader charge is not an oxidation state: in a salt it's usually smaller, and in an alloy it also counts how the atoms share the space.", "Our own script averages the atoms' charges, and gives any maximum of the density on a bond between two like atoms of a non-metal or metalloid to those atoms.", "Electrons between the atoms, as in an electride, count as an atom's unless the density has a maximum there."], "values": {"mean_charges_e": {"La": 2.01, "Ag": 0.06, "As": -0.72, "O": -1.35}, "mean_basin_volumes_Å3": {"La": 20.1, "Ag": 19.2, "As": 26.6, "O": 13.4}}, "structure": {"origin_choice": 2, "cell": {"a": 4.151, "c": 9.203}, "sites": [["La", "2c", 0.25, 0.25, 0.3709], ["Ag", "2a", 0.75, 0.25, 0], ["As", "2c", 0.25, 0.25, 0.8194], ["O", "2b", 0.75, 0.25, 0.5]], "relaxed_in": "r²SCAN", "starting_structure": "a calculated one from the Alexandria database"}, "ground_state": {"method": "r²SCAN", "program": "our DFT code", "energy_above_hull_meV_per_atom": 70, "magnetic_order": "none"}, "run_times": {"this_property": ["Our DFT code, r²SCAN single point with Bader charges (8 atoms, 576 k-points): 16 s on 4 vCPUs (AMD EPYC)."]}}